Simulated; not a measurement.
{"formula": "Ca3PdGe3", "space_group": "Cmcm", "property": "orbital make-up of the electronic states", "method": {"name": "r²SCAN, with Löwdin's projections of the states", "program": "our DFT code", "known_error": "In our tests on 61 crystals, our DFT code and VASP agreed within 0.05 eV on a centre and 1 point on a share nine times in ten, but another choice of orbitals often changes a share by 10 to 60% of itself, and typically moves a centre by 0.1 eV, or by 0.3 for an early metal's d and 0.7 for a metal's p."}, "notes": ["Our DFT code projects the states on free atoms' orbitals, made orthogonal by Löwdin's method, and our own script averages over energy, so counts and shares are approximate.", "A shell's centre is the mean energy of the middle 80% of its filled states, over all its element's atoms, and its marks are the means around their 10% and 90% points. Its count includes its share of the bonds, so a formally empty shell has one too.", "Energies are from the Fermi level, and states are counted down to −12 eV, or −17 for Ge 4s and Ge 4p. A shell may have gaps between its marks, so its centre is a mean and needn't be a level. Weight in a distant band can pull a mark far out, and the centre too.", "Densities of states are of both spins, and are converged to about 5%, except beside narrow peaks and in dips. Those at the Fermi level are averaged over about 0.1 eV, so beside a steep edge they take in its tail.", "The rest of the states lies in shells that aren't named, such as most elements' outer s, or in no orbital, as between the atoms. Most metals' empty p shells aren't projected on, so their neighbours' counts and shares take in part of that weight.", "The empty d shell of Ca is projected on for the shares, and not for the counts.", "The d shell of Ca is wide enough to take in part of the neighbours' states, so its weight at the Fermi level can be too high."], "structure": {"cell": {"a": 4.264, "b": 10.749, "c": 13.718}, "sites": [["Ca", "4c", 0, 0.0004, 0.25], ["Ca", "8f", 0, 0.2847, 0.1019], ["Pd", "4a", 0, 0, 0], ["Ge", "4c", 0, 0.7104, 0.25], ["Ge", "8f", 0, 0.4295, 0.5943]], "relaxed_in": "r²SCAN", "starting_structure": "a calculated one from the Alexandria database"}, "values": {"filled_shells": {"Pd 4d": {"electrons_per_atom": 9.4, "centre_eV": -3.16, "lower_mark_eV": -4.2, "upper_mark_eV": -2.0}, "Ge 4s": {"electrons_per_atom": 1.6, "centre_eV": -8.35, "lower_mark_eV": -10.2, "upper_mark_eV": -4.1}, "Ge 4p": {"electrons_per_atom": 3.6, "centre_eV": -2.26, "lower_mark_eV": -5.5, "upper_mark_eV": -0.5}}, "states_at_the_fermi_level_per_eV_per_atom": 0.34, "mean_states_per_eV_per_atom_in_ranges_from_the_fermi_level": {"−1.5 to 0 eV": 0.55, "−0.3 to 0 eV": 0.37, "0 to 0.3 eV": 0.32, "0 to 1.5 eV": 0.4}, "shares_at_the_fermi_level_percent": {"Ge 4p": 47, "Ca 3d": 29, "Pd 4d": 11, "Ge 4s": 6, "the rest": 7}, "states_at_the_fermi_level_per_eV_per_atom_of_its_element": {"Ca 3d": 0.23, "Pd 4d": 0.26, "Ge 4s": 0.047, "Ge 4p": 0.37}}, "ground_state": {"method": "r²SCAN", "program": "our DFT code", "energy_above_hull_meV_per_atom": 40, "magnetic_order": "none"}, "notes_on_the_results": {"notes": ["Within 1.5 eV of the Fermi level the density of states, per eV and atom and averaged over about 0.1 eV, is highest (0.76) at −1.00 eV. Within 1.5 eV of the Fermi level it is lowest (0.21) at +0.45 eV."]}, "run_times": {"this_property": ["Our DFT code, r²SCAN single point with density of states, 2 runs (14 atoms, 243 k-points, 1,445-point k-mesh for the density of states): 44 to 61 s each on 16 vCPUs (AMD EPYC).", "Of these, the runs added for the analysis of the shells (methods run: r²SCAN) used 16 vCPU-minutes.", "Of these, the runs added for the analysis of the Fermi level (methods run: r²SCAN) used 12 vCPU-minutes.", "A calculation may also rest on runs that weren't added for it."]}}